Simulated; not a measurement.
{"formula": "KAgO", "space_group": "I4/mmm", "property": "point defect", "of": {"defect": "interstitial K"}, "method": {"name": "HSE06 supercell at one k-point, with the atoms held where r²SCAN left them after a search in PBEsol, and corrected for its size", "program": "VASP 6.6.1, with our DFT code for the band gap and the permittivities, and pydefect 0.10.1 for the correction"}, "notes": ["Charges from +1 to −1 were calculated, in a supercell of 48 atoms whose images lie 10.9 Å apart. There, at one mean-value k-point, away from Γ, VASP relaxed four defect structures with PBEsol, and then, with r²SCAN, the best at each charge that the defect held. A relaxation stops, often at its first step in the second functional, once it is predicted to gain under 4 meV more in the first or 8 meV in the second, and that gain is counted. One that runs out of steps may have up to 50 meV left. The size correction (after Kumagai and Oba) uses a static permittivity of 5.0 to 6.3 by axis.", "Only its likeliest places were calculated, so a lower one may have been missed. Only the nearest neighbours are listed, so longer bonds may be left out.", "The remaining notes are on the crystal's structure and ground state.", "r²SCAN puts Cu's and Ag's filled d levels too high, so such a compound's gap is typically 0.8 to 1.5 eV too narrow, and can close."], "caution": "Some of these results are doubtful; see the notes after them.", "values": {"host_band_gap_eV": 2.94, "stable_charges": [1, 0], "transition_levels": [{"charges": "+1/0", "above_valence_band_eV": null, "below_conduction_band_eV": null}]}, "structure": {"cell": {"a": 9.837, "c": 5.447}, "sites": [["K", "8i", 0.3213, 0, 0], ["Ag", "8h", 0.3513, 0.3513, 0], ["O", "8j", 0.2049, 0.5, 0]], "relaxed_in": "r²SCAN", "starting_structure": "a measured one from the Crystallography Open Database"}, "ground_state": {"method": "r²SCAN", "program": "our DFT code", "energy_above_hull_meV_per_atom": 0, "magnetic_order": "none"}, "notes_on_the_results": {"notes": ["VASP then ran HSE06 on two of the defect's structures and on the perfect cell, with the atoms held. Those are the states that were stable in r²SCAN or might become so, and the hybrid hasn't tested any other charge. The valence-band top is the perfect cell's highest level, moved by r²SCAN's step from its k-point to the true top, and the gap of 2.9 eV is HSE06's by our DFT code.", "A carrier that is widely spread in r²SCAN isn't shown to be localised in the hybrid. In so small a cell its exchange with itself and the size correction then make its level too deep, so that isn't settled.", "As the Fermi level rises through the gap, the defect's charge goes from +1 to 0. (+1/0) isn't settled, and came out 2.68 eV above the valence-band top and 0.26 eV below the conduction-band bottom. No negative state was found to be stable in the gap.", "Counting from the valence-band top, the study from r²SCAN's energies, in the same gap, has (+1/0) at 2.93 eV.", "At a charge of +1, it has 4 K at 3.36 Å, 8 Ag at 3.39 Å and 8 O at 3.94 Å. At a charge of 0, with one unpaired electron, it has 4 K at 3.35 Å, 8 Ag at 3.41 Å and 8 O at 3.96 Å.", "HSE06 often makes so wide a gap too narrow, by a few tenths of an eV or, in the widest, by over 2 eV, so levels may lie further from one edge or both than is given, and one just inside the true gap may be missed."], "on_the_method": {"known_error": "This sort of defect wasn't checked systematically, but donors' levels deeper than 0.1 eV were 0.3 eV from measured ones on average, and anion vacancies' 0.5 eV."}}, "run_times": {"this_property": ["Our DFT code, r²SCAN single point (12 atoms, 45 k-points): 5 s on 4 vCPUs (Intel Xeon).", "Our DFT code, HSE06 single point with band energies (12 atoms, 45 k-points, bands at 2 k-points): 47 s on 16 vCPUs (Intel Xeon).", "Our DFT code, r²SCAN single point with band energies (12 atoms, 81 k-points, bands at 4 k-points): 7 s on 4 vCPUs (Intel Xeon).", "Our DFT code, r²SCAN DFPT Γ-point phonons, permittivity and Born charges with their ground state (12 atoms, 81 k-points, further k-points of its own for the field's response): 36 s on 16 vCPUs (AMD EPYC).", "pydefect, finite-size charge corrections, 6 runs: 2 to 3 s each on 4 vCPUs (Intel Xeon), summing to 13 s.", "Its runs, timed or not, include those on the perfect crystal, and the semilocal search for the defect's structures."]}}